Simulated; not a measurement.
{"formula": "Ba4Te3Se", "space_group": "Cmmm", "property": "infrared spectrum", "method": {"name": "r²SCAN+rVV10, from the harmonic vibrations at Γ and the Born charges, with the response to a field in r²SCAN", "program": "dft", "known_error": "In our tests of r²SCAN on 200 measured infrared and Raman lines of 41 crystals, half of the frequencies were within 1.6% and nine in ten within 7%, soft ones worst, but no intensity was compared with a measurement."}, "notes": ["By symmetry, the optical modes are 2Ag + 2B1g + B2g + B3g, seen in Raman spectra alone; 4B1u + 5B2u + 5B3u, seen in infrared spectra alone; and Au, seen in neither.", "Only a few kinds of bond are examined in naming a mode's motion, so it may also stretch others.", "The lines are at their harmonic, transverse frequencies. Stability away from Γ wasn't calculated. Intensities are areas, averaged over directions and for a mole of the formula as it's written. A relative one has the largest as 100, and is null where symmetry forbids the line. Brackets give the direction of the field that is absorbed. Only the main shares of the kinetic energy are given.", "The values leave out spin–orbit coupling.", "The remaining notes are on the crystal's structure and ground state.", "The gap in r²SCAN+rVV10 is typically 20 to 30% too narrow, by our tests.", "With spin–orbit coupling a gap in r²SCAN+rVV10 is usually too narrow, so it needn't be nearer the real one than the gap without."], "caution": "Some of these results are doubtful; see the notes after them.", "structure": {"cell": {"a": 9.788, "b": 13.833, "c": 4.888}, "sites": [["Ba", "4g", 0.2403, 0, 0], ["Ba", "4j", 0, 0.2448, 0.5], ["Te", "2c", 0.5, 0, 0.5], ["Te", "4e", 0.25, 0.25, 0], ["Se", "2d", 0, 0, 0.5]], "relaxed_in": "r²SCAN+rVV10", "starting_structure": "a calculated one from the Alexandria database"}, "values": {"infrared_active_lines": 14, "strongest_line_cm-1": 95, "its_intensity_km_per_mol": 229, "total_intensity_km_per_mol": 1231, "highest_polar_longitudinal_frequency_cm-1": 150, "lines": [{"frequency_cm-1": 44, "symmetry": "B3u (∥ a)", "relative_intensity": 0, "raman_active": false, "kinetic_energy": "Ba 53%, Te 41%"}, {"frequency_cm-1": 44, "symmetry": "B1u (∥ c)", "relative_intensity": 0, "raman_active": false, "kinetic_energy": "Ba 53%, Te 42%"}, {"frequency_cm-1": 63, "symmetry": "Ag", "relative_intensity": null, "raman_active": true, "kinetic_energy": "Ba 100%"}, {"frequency_cm-1": 64, "symmetry": "B2g", "relative_intensity": null, "raman_active": true, "kinetic_energy": "Ba 100%"}, {"frequency_cm-1": 70, "symmetry": "B2u (∥ b)", "relative_intensity": 4, "raman_active": false, "kinetic_energy": "Ba 52%, Te 47%"}, {"frequency_cm-1": 81, "symmetry": "B3g", "relative_intensity": null, "raman_active": true, "kinetic_energy": "Ba 100%"}, {"frequency_cm-1": 82, "symmetry": "B1g", "relative_intensity": null, "raman_active": true, "kinetic_energy": "Ba 100%"}, {"frequency_cm-1": 85, "symmetry": "B1u (∥ c)", "relative_intensity": 12, "raman_active": false, "kinetic_energy": "Te 66%, Se 22%", "motion": "stretches Ba–Te"}, {"frequency_cm-1": 86, "symmetry": "B2u (∥ b)", "relative_intensity": 19, "raman_active": false, "kinetic_energy": "Te 75%", "motion": "stretches Ba–Te"}, {"frequency_cm-1": 87, "symmetry": "B3u (∥ a)", "relative_intensity": 9, "raman_active": false, "kinetic_energy": "Te 88%", "motion": "stretches Ba–Te"}, {"frequency_cm-1": 88, "symmetry": "Au", "relative_intensity": null, "raman_active": false, "kinetic_energy": "Te 100%", "motion": "stretches Ba–Te"}, {"frequency_cm-1": 94, "symmetry": "B3u (∥ a)", "relative_intensity": 96, "raman_active": false, "kinetic_energy": "Te 37%, Ba 36%, Se 27%", "motion": "stretches Ba–Te and Ba–Se"}, {"frequency_cm-1": 95, "symmetry": "B1u (∥ c)", "relative_intensity": 100, "raman_active": false, "kinetic_energy": "Se 65%, Ba 30%", "motion": "stretches Ba–Se"}, {"frequency_cm-1": 96, "symmetry": "B2u (∥ b)", "relative_intensity": 95, "raman_active": false, "kinetic_energy": "Se 39%, Te 37%, Ba 24%", "motion": "stretches Ba–Se and Ba–Te"}, {"frequency_cm-1": 110, "symmetry": "B2u (∥ b)", "relative_intensity": 14, "raman_active": false, "kinetic_energy": "Te 57%, Se 40%"}, {"frequency_cm-1": 110, "symmetry": "B3u (∥ a)", "relative_intensity": 74, "raman_active": false, "kinetic_energy": "Ba 49%, Te 48%", "motion": "stretches Ba–Te"}, {"frequency_cm-1": 110, "symmetry": "B1u (∥ c)", "relative_intensity": 66, "raman_active": false, "kinetic_energy": "Ba 52%, Te 48%", "motion": "stretches Ba–Te"}, {"frequency_cm-1": 111, "symmetry": "B3u (∥ a)", "relative_intensity": 0, "raman_active": false, "kinetic_energy": "Se 50%, Te 47%", "motion": "stretches Ba–Se and Ba–Te"}, {"frequency_cm-1": 114, "symmetry": "Ag", "relative_intensity": null, "raman_active": true, "kinetic_energy": "Ba 100%"}, {"frequency_cm-1": 114, "symmetry": "B2u (∥ b)", "relative_intensity": 47, "raman_active": false, "kinetic_energy": "Ba 54%, Te 46%", "motion": "stretches Ba–Te"}, {"frequency_cm-1": 124, "symmetry": "B1g", "relative_intensity": null, "raman_active": true, "kinetic_energy": "Ba 100%"}]}, "ground_state": {"method": "r²SCAN+rVV10", "program": "dft", "energy_above_hull_meV_per_atom": 15, "magnetic_order": "none"}, "notes_on_the_results": {"notes": ["The second strongest line, at 94 cm⁻¹, is 96% as strong as the strongest, so a small error could make them change places.", "The Born charges, as means over directions and each element's atoms, are 2.53 for Ba, −2.48 for Te and −2.66 for Se."]}, "run_times": {"this_property": ["r²SCAN+rVV10 finite-difference Γ-point phonons with their ground state (8 atoms, 54 k-points): 64 s on 16 vCPUs (Intel Xeon).", "r²SCAN DFPT permittivity and Born charges with their ground state (8 atoms, 54 k-points, further k-points of its own for the field's response): 28 s on 16 vCPUs (AMD EPYC).", "Together these used 25 vCPU-minutes."]}}